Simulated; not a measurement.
{"formula": "W2FeB2", "space_group": "P4/mbm", "property": "phonon-limited electrical resistivity", "method": {"name": "An attempt at harmonic phonons and their coupling to each spin's electrons by linear response in PBEsol, without spin–orbit coupling", "program": "dft", "known_error": "It leaves out magnons and disorder of the spins, and in our tests it gave 0.24 to 0.79 times the measured resistivities of seven magnets that are ordered at 300 K, and Fe's current a polarisation of 21%, against 77% measured in a film (arXiv:2412.20531)."}, "notes": ["It's in PBEsol since we don't run r²SCAN's linear response on magnets.", "The remaining notes are on the crystal's structure and ground state.", "r²SCAN can give a metal moments that are too large, or that the real one lacks, and can choose the wrong order."], "values": {"resistivity_300K_microohm_cm": null}, "structure": {"cell": {"a": 5.785, "c": 3.143}, "sites": [["W", "4g", 0.1781, 0.6781, 0], ["Fe", "2b", 0, 0, 0.5], ["B", "4h", 0.3883, 0.8883, 0.5]], "relaxed_in": "r²SCAN", "starting_structure": "a calculated one from the Materials Project"}, "ground_state": {"method": "r²SCAN", "program": "dft", "energy_above_hull_meV_per_atom": 0, "magnetic_order": "antiferromagnetic"}, "notes_on_the_results": {"notes": ["No value is given. In PBEsol it has an imaginary harmonic phonon, of 6.4i meV at Γ, as folded into the magnetic cell's zone. In this magnetic order the crystal may distort, or be held by its atoms' own motion, or the functional may be wrong. In that phonon, Fe has 75% of the atoms' mean square displacement and W 25%. That displacement is 75% along c and 25% in the plane of a and b. Of the mean square motion between Fe and its nearest neighbours (B), nearly all is across the bonds. The run stops at the first phonon past about 2.5i meV, so any that it hadn't reached may be more strongly imaginary. For the linear response, the crystal was first relaxed again in PBEsol, where its volume is 2.1% smaller. The moments within its atoms' spheres are 31% below the ground state's."]}, "run_times": {"this_property": ["PBEsol single point (20 atoms, 48 k-points, spin-polarised): 11 s on 4 vCPUs (AMD EPYC).", "PBEsol single point (20 atoms, 432 k-points, spin-polarised): 11 s on 16 vCPUs (AMD EPYC).", "PBEsol relaxation (20 atoms, 192 k-points, spin-polarised, 6 steps): 14 s on 16 vCPUs (AMD EPYC).", "PBEsol DFPT electron–phonon coupling with its ground state and Boltzmann resistivity, stopped early after an imaginary phonon (20 atoms, 216 k-points, 8-point q-mesh, spin-polarised): 4.9 min on 60 vCPUs (Intel Xeon).", "Together these used 5.0 vCPU-hours."]}}